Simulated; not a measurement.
{"formula": "Ag2CoI4", "space_group": "I-42m", "property": "Bader charges", "method": {"name": "r²SCAN+U+rVV10 (U = 2.3 eV on Co), with Bader's analysis of the density", "program": "our DFT code", "known_error": "In our tests on over 100 crystals, our DFT code's and VASP's mean charges of an element differed by 0.01 e in the median, and by about 0.3 e at most, in perchlorates, where our DFT code's match a calculation with all the electrons."}, "notes": ["A Bader charge is not an oxidation state: in a salt it's usually smaller, and in an alloy it also counts how the atoms share the space.", "Our own script averages the atoms' charges, and gives any maximum of the density on a bond between two like atoms of a non-metal or metalloid to those atoms.", "The values leave out spin–orbit coupling.", "The remaining notes are on the crystal's structure and ground state.", "In our tests on five chlorides and bromides, the gap in r²SCAN with a U was up to 1.5 eV too narrow.", "With spin–orbit coupling a gap in r²SCAN+U+rVV10 is usually too narrow, so it needn't be nearer the real one than the gap without.", "r²SCAN+U+rVV10 can choose the wrong magnetic order, or give one to a crystal that really has none."], "structure": {"cell": {"a": 6.392, "c": 12.023}, "sites": [["Ag", "4d", 0, 0.5, 0.25], ["Co", "2a", 0, 0, 0], ["I", "8i", 0.2494, 0.2494, 0.1105]], "relaxed_in": "r²SCAN+U+rVV10 (U = 2.3 eV on Co)", "starting_structure": "a calculated one, made by putting other elements into a structure from the Materials Project or the Crystallography Open Database and relaxing it with the learned potential PET-OMat"}, "values": {"mean_charges_e": {"Ag": 0.33, "Co": 0.88, "I": -0.39}, "mean_basin_volumes_Å3": {"Ag": 25.1, "Co": 15.6, "I": 44.9}}, "ground_state": {"method": "r²SCAN+U+rVV10", "program": "our DFT code", "energy_above_hull_meV_per_atom": 10, "magnetic_order": "antiferromagnetic"}, "run_times": {"this_property": ["Our DFT code, r²SCAN+U+rVV10 single point with Bader charges (14 atoms, 72 k-points, spin-polarised): 72 s on 16 vCPUs (Intel Xeon)."]}}